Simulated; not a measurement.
{"formula": "La4Os6O19", "space_group": "I23", "property": "magnetic ordering temperature, exchange couplings and magnons", "method": {"name": "r²SCAN linear response, with a classical Monte Carlo", "program": "The DFT code and UppASD 6.0.2"}, "notes": ["These values belong to the calculated collinear order, which may well not be the real one, and another order would have others.", "The spins are turned slightly, with all the electrons free to relax, and the energy is mapped on E = −Σ J e·e over pairs of unit vectors, so a positive J favours parallel spins.", "The model leaves out anisotropy, which can hold a collinear order against a small gain.", "The Curie–Weiss temperature is much rougher than an ordering temperature, and can have the wrong sign where couplings compete.", "A coupling's neighbours are the number of such pairs that an atom of its first site has, on average.", "An element's sites are numbered as they come in the structure.", "The values leave out spin–orbit coupling.", "The remaining notes are on the crystal's structure and ground state.", "Without a U, r²SCAN can turn an insulating oxide or halide with moments into a metal.", "The magnetic orders were compared without spin–orbit coupling, which is strong on Os, and can change which is lowest.", "r²SCAN can give a metal moments that are too large, or that the real one lacks, and can choose the wrong order."], "caution": "Some of these results are doubtful; see the notes after them.", "values": {"curie_temperature_K": null, "mean_field_temperature_K": null, "curie_weiss_temperature_K": 77, "model_keeps_the_order": false, "magnon_bandwidth_meV": null, "mean_spins_with_what_they_induce_μB": {"Os": 1.06}, "chief_couplings": [{"pair": "Os–Os", "distance_Å": 2.44, "neighbours": 0.333, "spins": "parallel", "J_meV": 56.8}, {"pair": "Os–Os", "distance_Å": 2.44, "neighbours": 0.333, "spins": "parallel", "J_meV": 41.1}, {"pair": "Os–Os", "distance_Å": 2.44, "neighbours": 0.333, "spins": "parallel", "J_meV": 26.6}, {"pair": "Os–Os", "distance_Å": 3.52, "neighbours": 1.33, "spins": "parallel", "J_meV": 6.8}, {"pair": "Os–Os", "distance_Å": 3.52, "neighbours": 2.67, "spins": "opposed", "J_meV": -1.6}, {"pair": "Os–Os", "distance_Å": 5.73, "neighbours": 8, "spins": "67% opposed", "J_meV": {"from": -1.3, "to": 1.1}}, {"pair": "Os–Os", "distance_Å": 5.87, "neighbours": 2.67, "spins": "half opposed", "J_meV": -8.7}, {"pair": "Os–Os", "distance_Å": 5.87, "neighbours": 1.33, "spins": "opposed", "J_meV": -3.5}, {"pair": "Os–Os", "distance_Å": 6.6, "neighbours": 0.667, "spins": "parallel", "J_meV": -7.6}, {"pair": "Os–Os", "distance_Å": 6.6, "neighbours": 0.333, "spins": "parallel", "J_meV": 0.0}, {"pair": "Os–Os", "distance_Å": 7.41, "neighbours": 8, "spins": "67% opposed", "J_meV": {"from": -0.1, "to": 1.8}}]}, "structure": {"cell": {"a": 9.048}, "sites": [["La", "8c", 0.1594, 0.1594, 0.1594], ["Os", "12e", 0.3649, 0.5, 0], ["O", "2a", 0, 0, 0], ["O", "12d", 0.3237, 0, 0], ["O", "24f", 0.0226, 0.3441, 0.7169]], "relaxed_in": "r²SCAN", "starting_structure": "a measured one from the Crystallography Open Database"}, "ground_state": {"method": "r²SCAN", "program": "dft", "energy_above_hull_meV_per_atom": 0, "magnetic_order": "ferrimagnetic"}, "notes_on_the_results": {"notes": ["An oxide or a halide without a gap is often a false metal, whose couplings can be far from the real crystal's.", "In this calculation it is a metal. The moment on O3 (0.11 μB) counts as induced, and not as a spin. Induced moments are by Hirshfeld's partitioning.", "All of one atom's couplings add up to: Os +58.2 meV. In such a sum each counts as positive where it favours this order. The model fades them out between 12 and 24 Å, and each sum is of the faded ones, though the chief couplings are given whole. Pairs that the crystal's symmetry relates have different couplings in this order, which no Heisenberg model on a rigid lattice would give. The couplings are therefore averaged, and then add up to: Os +51.2 meV. In the model, parallel spins lie 16 meV per spin above this order, with the structure held.", "Cooled in UppASD, the model ends in another collinear order, 7.0 meV per spin below this order. That gain is 21.4% of the cooled state's energy. In that state the Os–Os pairs at 5.73 Å that are opposed in this order have a mean cosine of +1.00, and the Os–Os pairs at 5.87 Å that are parallel in this order have a mean cosine of −1.00. That is for the averaged couplings. With those that were calculated, a small turn lowers this order's energy markedly, so a canted state or another order may lie lower.", "In a classical Monte Carlo (UppASD) the cooled state orders at 91 K, against 252 K in mean field. Since that state isn't the collinear order that was calculated, neither of its temperatures is given as a value. Couplings from small turns may not hold so far from the calculated order, so they suggest only that turning some spins would lower it. Moments this small change their size as they turn, which the model leaves out, so the temperatures may be wrong by a factor of two or more. In a ferrimagnet the Curie–Weiss temperature describes only the susceptibility far above the transition, and says little about the transition itself.", "The response is on a k-mesh of 256 points, with a smearing of 0.1 eV. The DFT code warned that this smearing is too wide for a gap on that mesh, so the couplings may be far from those at 0 K.", "A metal's distant couplings converge slowly. In our test on 142 metals of up to 16 atoms, by the force theorem, a k-mesh 1.5 times as fine, with the couplings faded out by 36 Å, changed the mean-field temperature by a median 1%. It changed those stiffnesses and magnon speeds that we would give as values by a median 3%, and one in ten by over 14%, and it reversed the order's stability against small turns in 9 of the metals.", "The remaining notes are on the crystal's structure and ground state.", "In its magnetic order, a distortion shifts atoms by up to 0.01 Å, which is averaged out in the structure that is given."]}, "run_times": {"this_property": ["r²SCAN single point (29 atoms, 45 k-points, spin-polarised, light settings): 13 s on 16 vCPUs (AMD EPYC).", "r²SCAN single point with exchange couplings (29 atoms, 256 k-points, spin-polarised): 3.7 min on 60 vCPUs (Intel Xeon).", "UppASD, classical Heisenberg Monte Carlo temperature scan with the model's ground state (6 spins and 2,799 couplings per cell, supercells of some thousands of spins): 7.5 min on 2 vCPUs (AMD EPYC).", "Together these used 4.0 vCPU-hours."]}}